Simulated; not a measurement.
{"formula": "Sc3Zn4Ge2", "space_group": "P-62m", "property": "relaxed structure and formation energy", "method": {"name": "r²SCAN", "program": "dft", "known_error": "On alloys and other crystals with few anions or none in our tests, it missed measured formation enthalpies by 0.05 eV per atom and volumes by 1.5% on average. Its competing phases and elements may have used one too. Put on one zero, their energies agreed within 0.13 meV per atom in nine of ten, but about one magnetic run in fifty ended in another state."}, "notes": ["A learned potential took the relaxation's first steps, and DFT finished it. No distortion of lower symmetry was looked for, except any that an order of spins or orbitals brings, so the crystal may be unstable against one.", "The hull is built from a list of measured and predicted phases of these elements, in the same method. Most of those were relaxed by a learned potential and then loosely by DFT, which in a few left the potential's cell as it was.", "In our tests the cohesive energies of 22 transition metals missed by 0.4 eV per atom on average, and a compound carries its elements' errors in proportion.", "The states at the Fermi level are averaged over about 0.1 eV.", "A label such as Zn1 counts that element's sites, in the structure's order.", "The formation energy is relative to hcp Sc (ferromagnetic in r²SCAN, unlike the real metal; the moments lower it by about 40 meV per atom), hcp Zn and diamond Ge.", "Our list of phases has no other structure of this formula, so none was compared."], "values": {"formation_energy_eV_per_atom": -0.625, "energy_above_hull_meV_per_atom": 0, "cohesive_energy_eV_per_atom": 3.48, "band_gap_eV": 0.0, "states_at_fermi_level_per_eV_per_atom": 0.39, "unenhanced_sommerfeld_coefficient_mJ_per_K2_per_mol_of_atoms": 0.93, "density_g_per_cm3": 5.93, "volume_Å3_per_atom": 16.86, "magnetic_order": "none", "dimensions_of_bonding": 3, "is_polar": false, "nearest_neighbours_Å": {"Zn–Ge": 2.55, "Zn–Zn": 2.57, "Sc–Zn": 2.81}, "neighbours": {"Sc": "7 Zn (1 at 2.81, 2 at 2.99 and 4 at 3.18 Å), 4 Ge at 2.82 Å and 4 Sc at 3.37 Å", "Zn1": "6 Zn at 2.57 Å and 3 Sc at 2.81 Å", "Zn2": "2 Ge at 2.55 Å, 4 Zn (2 at 2.57 and 2 at 2.70 Å) and 6 Sc (2 at 2.99 and 4 at 3.18 Å)", "Ge": "3 Zn at 2.55 Å and 6 Sc at 2.82 Å"}, "shortest_distances_of_other_pairs_Å": {"Ge–Ge": 3.78}, "lowest_mixture_of_other_formulas": [{"formula": "Sc6Zn23Ge", "space_group": "Fm-3m", "share_of_atoms": 0.565, "formation_energy_eV_per_atom": -0.354, "structure_is_by_analogy": true}, {"formula": "ScGe", "space_group": "Cmcm", "share_of_atoms": 0.316, "formation_energy_eV_per_atom": -0.895, "structure_is_from": "the Materials Project"}, {"formula": "Sc11Zn2Ge8", "space_group": "I4/mmm", "share_of_atoms": 0.119, "formation_energy_eV_per_atom": -0.875, "structure_is_by_analogy": true}], "energy_above_that_mixture_meV_per_atom": -38}, "structure": {"cell": {"a": 6.55, "c": 4.085}, "sites": [["Sc", "3f", 0.4294, 0, 0], ["Zn", "1a", 0, 0, 0], ["Zn", "3g", 0.7622, 0, 0.5], ["Ge", "2d", "1/3", "2/3", 0.5]], "relaxed_in": "r²SCAN", "before_relaxation": {"source": "a guess, made by putting other elements into another crystal's structure, and relaxing or resizing it with learned potentials", "space_group": "P-62m", "cell": {"a": 6.569, "c": 4.052}, "sites": [["Sc", "3f", 0.4238, 0, 0], ["Zn", "1a", 0, 0, 0], ["Zn", "3g", 0.7628, 0, 0.5], ["Ge", "2d", "1/3", "2/3", 0.5]]}}, "notes_on_the_results": {"notes": ["The relaxed crystal is itself among the listed phases, one built by analogy with a form of Sc₃Cu₄Ge₂.", "No lower state came from starting with parallel or opposed spins."]}, "run_times": {"relaxation_and_ground_state": ["The learned potential PET-MAD, first guess at the structure, which DFT may not use (9 atoms): 12 s on 4 vCPUs (AMD EPYC).", "r²SCAN single point, 8 runs (9 atoms): from 9 s (360 k-points, light settings) to 31 s (324 k-points, spin-polarised, light settings) on 4 vCPUs (AMD EPYC), summing to 2.5 min.", "r²SCAN single point, 4 runs (18 atoms, spin-polarised, light settings): from 14 s (180 k-points) to 22 s (162 k-points) on 16 vCPUs (AMD EPYC), summing to 73 s.", "r²SCAN relaxation (9 atoms, 324 k-points, 5 steps): 25 s on 4 vCPUs (AMD EPYC).", "r²SCAN relaxation (9 atoms, 768 k-points, 5 steps): 13 s on 16 vCPUs (AMD EPYC).", "r²SCAN single point with band energies (9 atoms, 360 k-points, bands at 134 k-points): 23 s on 4 vCPUs (AMD EPYC).", "Together these used 37 vCPU-minutes."]}}